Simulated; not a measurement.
{"molecule": "BiCl", "what": "The cross section and rate for the ionisation of bismuth monochloride by electrons, with its polarisability, in the gas", "formula": "BiCl", "about": "Each species is calculated as one molecule in vacuum, in its lowest form found. Molecules are chosen to fill series, and some have never been made.", "series": ["The ions of MCl, in the gas", "The ions of BiX, in the gas", "The ions of BiClₙ, in the gas"], "method": {"structure": "The lowest form found of the neutral, a triplet, from starts that the learned potential OrbMol-v2 proposed. It was relaxed in ωB97X-D3(BJ), in PySCF.", "cross_section": "The binary-encounter-Bethe (BEB) model of Kim and Rudd (Phys. Rev. A 50, 3954), a formula with no fitted constant, on the binding and kinetic energies of Hartree–Fock orbitals from PySCF 2.15.1. Those are in def2-TZVP. The level with the largest share (92%) of the orbital that ωB97X-D3(BJ)'s ion lacks is moved to ωB97M-V's vertical ionisation energy, as is any that lies above that, and the others keep Hartree–Fock's energies, which are often too deep. The rates depend strongly on those levels, so they're rougher than the peak. It's the total over all the ions that a collision gives, but leaves out excitation followed by autoionisation. Orbitals of like energies are listed together. Atoms beyond Ne have that basis uncontracted, and SBKJC core potentials, after Huo and Kim (Chem. Phys. Lett. 319, 576). Ionisation from those cores is left out.", "on_G₀W₀'s_levels": "The same sum, on ωB97X-D3(BJ)'s orbitals in that basis, with their binding energies from PySCF's G₀W₀ (density-fitted, by analytic continuation), and with no level moved. Each estimates a band of the photoelectron spectrum, without spin–orbit coupling, though beyond about 20 eV a real band often breaks up into satellites. Levels that DFT puts deeper than 40 eV only keep DFT's energies, and are marked so. A level's make-up is Löwdin's, in the free atoms' orbitals. Each spin has levels of its own, which only roughly stand for the ion's multiplets.", "dipole_and_polarisability": "ωB97M-V without its VV10 term, in PySCF, with all electrons in x2c-TZVPPall and diffuse functions. The polarisability is the electronic part alone, from the dipole in small static fields."}, "checks_against_measurements": ["On 13 measured peak cross sections of main-group molecules (etchants, CO2 and halides of Si, Ga, Ge and Sn), BEB on Hartree–Fock's levels is off by a mean of 1.54 Å² (20.6%), and it misses the limits that were set beforehand (20% in values, 50% in their differences, and 85% of those with the right sign). Its mean signed error is -9.8%, and its largest is 3.71 Å². Its differences between related molecules are 38% off, and 10 of the 11 that are clearly not zero have the right sign. On those 13, BEB on G₀W₀'s levels is off by 22.7%, and misses the limits too. On 7 more (alcohols, oxides of nitrogen and C2H2), which are too few to judge, the two are off by 12.5% and 20.6%, or 16.1% and 19.5% with a rough value for SiMe4.", "The rates, and the cross sections away from the peak, aren't checked.", "On 240 measured photoelectron bands up to 20 eV, of 50 small closed-shell molecules with no metal (matched in order), G₀W₀ is off by a mean of 0.24 eV (1.6%) and at most 1.0 eV, which passes the limit of 3% that was set beforehand. On 58 measured first bands of closed shells, many with heavy atoms, G₀W₀ is off by a mean of 0.15 eV (1.3%) and at most 0.5 eV, which passes the limit of 3% that was set beforehand. Radicals' aren't checked.", "On 16 measured polarisabilities (of hydrides, halides, three metallocenes and OsO4), ωB97M-V is off by a mean of 0.31 Å³ (3.6%), which passes the limit of 6% that was set beforehand, as do its trends. It had no case like this one, so this counts as unchecked."], "vertical_ionisation_energy_eV": {"ωB97M-V": 8.21, "PBE0-D3(BJ)": 8.24, "r²SCAN-D4": 8.27, "B2GP-PLYP-D3(BJ)": 8.16, "CCSD(T)": 8.17}, "Hartree–Fock_orbitals_[binding_eV,kinetic_eV,electrons]": [[8.8, 12.0, 2, "moved to the ionisation energy"], [12.0, 19.2, 1], [12.0, 21.7, 2], [12.6, 20.3, 3], [17.9, 11.4, 1], [21.3, 10.2, 1], [28.7, 13.7, 2]], "BEB_cross_section_Å²": {"10 eV": 0.643, "12 eV": 1.3, "15 eV": 2.86, "20 eV": 4.94, "30 eV": 7.23, "50 eV": 8.5, "70 eV": 8.35, "100 eV": 7.63, "200 eV": 5.54, "500 eV": 3.04, "1000 eV": 1.79}, "its_peak": {"eV": 54, "Å²": 8.52}, "BEB_rate_coefficient_for_Maxwellian_electrons_m³_per_s": {"kT = 2 eV": {"value": 7.2e-16, "with_the_methods'_highest_and_lowest_ionisation_energies": [6.9e-16, 7.4e-16]}, "kT = 3 eV": {"value": 4.2e-15, "with_the_methods'_highest_and_lowest_ionisation_energies": [4e-15, 4.2e-15]}, "kT = 5 eV": {"value": 2e-14, "with_the_methods'_highest_and_lowest_ionisation_energies": [2e-14, 2e-14]}, "kT = 10 eV": {"value": 8e-14, "with_the_methods'_highest_and_lowest_ionisation_energies": [7.9e-14, 8.1e-14]}}, "on_G₀W₀'s_levels": {"G₀W₀_levels_[binding_eV,kinetic_eV,electrons,make-up]": [[8.5, 12.3, 2, "86% Bi 6p"], [11.4, 21.5, 2, "94% Cl 3p"], [11.8, 20.4, 3, "80% Cl 3p"], [12.2, 20.1, 1, "70% Cl 3p, 20% Bi 6p"], [17.5, 11.0, 1, "79% Bi 6s"], [19.2, 10.7, 1, "82% Bi 6s"], [24.4, 13.6, 2, "86% Cl 3s"]], "BEB_cross_section_Å²": {"10 eV": 0.486, "12 eV": 1.2, "15 eV": 2.91, "20 eV": 5.07, "30 eV": 7.56, "50 eV": 8.9, "70 eV": 8.74, "100 eV": 7.98, "200 eV": 5.78, "500 eV": 3.16, "1000 eV": 1.86}, "its_peak": {"eV": 54, "Å²": 8.92}, "BEB_rate_coefficient_for_Maxwellian_electrons_m³_per_s": {"kT = 2 eV": 6.4e-16, "kT = 3 eV": 4e-15, "kT = 5 eV": 2e-14, "kT = 10 eV": 8.2e-14}, "agreement": "Its first level, at 8.50 eV, is 1% above ωB97M-V's vertical ionisation energy without its spin–orbit shift. Its peak is 5% above that on Hartree–Fock's levels, and its rate at kT = 3 eV is 5% below theirs."}, "in_ωB97M-V": {"dipole_moment_D": 3.0, "mean_polarisability_Å³": 9.13}, "atoms_in_ωB97X-D3(BJ)_Å": "Bi 0.000 0.000 0.000; Cl -2.258 -0.641 0.591", "run_times": ["ωB97X-D3(BJ) relaxations of a neutral species, with its vibrations, and its single points in four functionals and with spin–orbit coupling, and its ions at that structure, its Hartree–Fock orbitals and its dipole in small fields, in PySCF (2 atoms): 186 s on 4 vCPUs (AMD EPYC).", "ωB97X-D3(BJ) single points of a neutral and its cation, with the neutral's Hartree–Fock orbitals and G0W0 levels, in PySCF (2 atoms): 22 s on 4 vCPUs (AMD EPYC)."]}